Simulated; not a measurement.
{"formula": "LaSc2Zn6", "space_group": "P6/mmm", "property": "electric field gradients and quadrupole couplings", "method": {"name": "r²SCAN", "program": "dft", "known_error": "In our tests on 74 crystals, none a known magnet or with a U, 83 quadrupole couplings lay typically 10% from the measured ones, but small ones can be far off, and in four salts with nearly degenerate d orbitals Fe's Mössbauer splittings were mostly 1.6 to 3 times too large."}, "notes": ["The gradients are for atoms at rest. Vzz is the tensor's principal value of largest size. A coupling is the size of eQVzz/h, for the isotope's tabulated quadrupole moment Q (Stone, IAEA, INDC(NDS)-0833, 2021).", "The gradients are those of the magnetic state, whose order, uneven filling of the orbitals or slight distortion can give a site a gradient or an asymmetry that the structure's symmetry forbids. Where it makes a site's atoms differ, the largest is given. An NQR line leaves out the hyperfine field of that order, which would split it."], "caution": "Some of these results are doubtful; see the notes after them.", "structure": {"cell": {"a": 7.698, "c": 3.311}, "sites": [["La", "1a", 0, 0, 0], ["Sc", "2c", "1/3", "2/3", 0], ["Zn", "6k", 0.3431, 0, 0.5]], "relaxed_in": "r²SCAN", "starting_structure": "a calculated one from the Alexandria database"}, "values": {"sites": {"La": {"Vzz_1e21_V_per_m2": 19.7, "asymmetry": 0.0, "isotope": "139La", "quadrupole_coupling_size_MHz": 98.0, "highest_NQR_line_MHz": 21.0}, "Sc": {"Vzz_1e21_V_per_m2": -2.2, "asymmetry": 0.0, "Vzz_axis": "along c (towards a neighbouring Sc)", "isotope": "45Sc", "quadrupole_coupling_size_MHz": 11.7, "highest_NQR_line_MHz": 2.51}, "Zn": {"Vzz_1e21_V_per_m2": 6.7, "asymmetry": 0.07, "isotope": "67Zn", "quadrupole_coupling_size_MHz": 19.8, "highest_NQR_line_MHz": 5.92}}}, "ground_state": {"method": "r²SCAN", "program": "dft", "energy_above_hull_meV_per_atom": 77, "magnetic_order": "ferromagnetic"}, "notes_on_the_results": {"notes": ["At La and Zn, a coarser mesh of k-points may change the gradient by up to a quarter, or by 0.04 × 10²¹ V/m² where it is small.", "The remaining notes are on the crystal's structure and ground state.", "DFT often gives a metal weak moments that the real one lacks, so this one's may not be real."]}, "run_times": {"this_property": ["r²SCAN single point with electric field gradients, 2 runs (9 atoms, spin-polarised): 39 s (1,539 k-points) and 63 s (3,025 k-points) on 16 vCPUs (AMD EPYC)."]}}